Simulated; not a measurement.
{"formula": "FeV(PO4)2(OH)2", "space_group": "P-1", "property": "magnetic ground state among collinear orders", "method": {"name": "r²SCAN+U (U = 2.5 eV on Fe and 1 eV on V)", "program": "dft", "known_error": "On oxides and halides with a U in our tests, it told rightly whether a magnet has a net moment or is an antiferromagnet in 158 of 184, missed measured ordered moments by 0.3 μB on average, and gave an order to 10 of 11 that really have none. Its competing phases and elements may have used any of our builds. Put on one zero, their energies agreed within 0.13 meV per atom in nine of ten, but about one magnetic run in fifty ended in another state."}, "notes": ["The moments are spins alone, and a site's is that within a sphere whose radius is about 0.4 of its atom's shortest bond.", "A label such as O1 counts that element's sites, in the structure's order.", "In our tests on oxides, the gap in r²SCAN with a U missed measured ones by 0.5 eV on average, and was about as often too wide as too narrow."], "caution": "Some of these results are doubtful; see the notes after them.", "structure": {"cell": {"a": 5.022, "b": 5.117, "c": 7.192, "alpha": 109.74, "beta": 107.94, "gamma": 93.28}, "sites": [["Fe", "1a", 0, 0, 0], ["V", "1f", 0.5, 0, 0.5], ["H", "2i", 0.4682, 0.844, 0.7783], ["P", "2i", 0.1364, 0.3865, 0.7503], ["O", "2i", 0.1561, 0.704, 0.8169], ["O", "2i", 0.1672, 0.7646, 0.4138], ["O", "2i", 0.1879, 0.2822, 0.9297], ["O", "2i", 0.3463, 0.3056, 0.633], ["O", "2i", 0.3724, 0.0706, 0.2475]], "relaxed_in": "r²SCAN+U (U = 2.5 eV on Fe and 1 eV on V)", "starting_structure": "a calculated one from the Alexandria database"}, "values": {"magnetic_order": "antiferromagnetic", "kind_of_order_is_decided_in_this_method": true, "net_moment_μB_per_formula_unit": 0.0, "site_moments_μB": {"Fe": [4.05, -4.05], "O1": [0.06, -0.06], "O3": [0.07, -0.07]}, "list_of_orders": [{"order": "the ground state's order (spins opposed in all of the Fe–Fe pairs at 5.02 Å, all at 5.12 Å and none at 7.19 Å)", "energy_meV_per_magnetic_atom": -8.6}, {"order": "spins opposed in none of the Fe–Fe pairs at 5.02 Å, all at 5.12 Å and all at 7.19 Å", "energy_meV_per_magnetic_atom": -8.3}, {"order": "spins opposed in all of the Fe–Fe pairs at 5.02 Å, none at 5.12 Å and none at 7.19 Å", "energy_meV_per_magnetic_atom": -5.8}, {"order": "spins opposed in none of the Fe–Fe pairs at 5.02 Å, none at 5.12 Å and all at 7.19 Å", "energy_meV_per_magnetic_atom": -5.5}, {"order": "parallel spins", "energy_meV_per_magnetic_atom": 0}]}, "ground_state": {"method": "r²SCAN+U", "program": "dft", "energy_above_hull_meV_per_atom": 33}, "notes_on_the_results": {"notes": ["By their coarse meshes of k-points, the list's energies can be several meV off.", "Spins are opposed in all of the Fe–Fe pairs at 5.02 Å and in all at 5.12 Å. The spins form alternating (1 −1 0) layers, 3.7 Å apart.", "This is the lowest state found from nine collinear starts. The list's distances and energies, per Fe, are from rougher runs with fewer k-points, on the structure relaxed from parallel spins. With the full k-points, and relaxed only where that promised a gain, this state lies 8.6 meV per Fe below parallel spins. Relaxing this order promised next to no gain, so its structure is the one to which the parallel start relaxed. The list leaves out further states, from −3.3 up."]}}